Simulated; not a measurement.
{"formula": "Sr4CaMg", "space_group": "P4/mmm", "property": "electric field gradients and quadrupole couplings", "method": {"name": "r²SCAN", "program": "dft", "known_error": "In our tests on 74 crystals, 83 quadrupole couplings of various elements lay typically 10% from the measured ones, and within 25% four times in five, though small ones can be far off."}, "notes": ["The gradients are for atoms at rest. Vzz is the tensor's principal value of largest size. A coupling is the size of eQVzz/h, for the isotope's tabulated quadrupole moment Q (Stone, IAEA, INDC(NDS)-0833, 2021). A site's number counts its element's sites in the structure's order."], "caution": "Some of these results are doubtful; see the notes after them.", "structure": {"cell": {"a": 4.234, "c": 16.026}, "sites": [["Sr", "2g", 0, 0, 0.3715], ["Sr", "2h", 0.5, 0.5, 0.1758], ["Ca", "1a", 0, 0, 0], ["Mg", "1d", 0.5, 0.5, 0.5]], "relaxed_in": "r²SCAN", "starting_structure": "a calculated one from the Alexandria database"}, "values": {"sites": {"Sr1": {"Vzz_1e21_V_per_m2": 0.14, "asymmetry": 0.0, "isotope": "87Sr", "quadrupole_coupling_size_MHz": 1.04, "highest_NQR_line_MHz": 0.173}, "Sr2": {"Vzz_1e21_V_per_m2": -0.56, "asymmetry": 0.0, "isotope": "87Sr", "quadrupole_coupling_size_MHz": 4.1, "highest_NQR_line_MHz": 0.684}, "Ca": {"Vzz_1e21_V_per_m2": 0.21, "asymmetry": 0.0, "isotope": "43Ca", "quadrupole_coupling_size_MHz": 0.21, "highest_NQR_line_MHz": 0.045}, "Mg": {"Vzz_1e21_V_per_m2": 0.18, "asymmetry": 0.0, "Vzz_axis": "along c", "isotope": "25Mg", "quadrupole_coupling_size_MHz": 0.884, "highest_NQR_line_MHz": 0.265}}}, "ground_state": {"method": "r²SCAN", "program": "dft", "energy_above_hull_meV_per_atom": 36, "magnetic_order": "none"}, "notes_on_the_results": {"notes": ["At Sr1, Sr2 and Ca, a coarser mesh of k-points may change the gradient by up to a quarter, or by 0.04 × 10²¹ V/m² where it is small."]}, "run_times": {"this_property": ["r²SCAN single point with electric field gradients (6 atoms, 1,452 k-points): 9 s on 16 vCPUs (AMD EPYC).", "r²SCAN single point with electric field gradients (6 atoms, 676 k-points): 17 s on 4 vCPUs (AMD EPYC).", "Together these used 3.5 vCPU-minutes."]}}